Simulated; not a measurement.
{"formula": "La2Cu4Sn3Ge", "space_group": "P-4m2", "property": "band gap", "method": {"name": "HSE06, without phonons or spin–orbit coupling", "program": "dft", "known_error": "In our tests HSE06 closed several narrow gaps, of up to 0.3 eV, and an optical one of 0.75 eV. A zero can also be false where the real crystal has a lower symmetry."}, "values": {"band_gap_eV": 0.0, "band_gap_with_spin_orbit_eV": null}, "structure": {"cell": {"a": 4.46, "c": 10.405}, "sites": [["La", "2g", 0, 0.5, 0.2497], ["Cu", "1a", 0, 0, 0], ["Cu", "1b", 0.5, 0.5, 0], ["Cu", "2g", 0, 0.5, 0.6237], ["Sn", "1c", 0.5, 0.5, 0.5], ["Sn", "2g", 0, 0.5, 0.8707], ["Ge", "1d", 0, 0, 0.5]], "relaxed_in": "r²SCAN", "starting_structure": "a calculated one from the Alexandria database"}, "ground_state": {"method": "r²SCAN", "program": "dft", "energy_above_hull_meV_per_atom": 31, "band_gap_eV": 0.0, "band_gap_with_spin_orbit_eV": 0.0, "magnetic_order": "none"}, "notes_on_the_results": {"notes": ["HSE06 with spin–orbit coupling wasn't run, since so plain a metal would have no gap with it either."]}, "run_times": {"this_property": ["HSE06 single point with band energies (10 atoms, 72 k-points, bands at 6 k-points): 37 s on 16 vCPUs (AMD EPYC)."]}}